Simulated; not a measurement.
{"formula": "Sc3CoRu2Sn3", "space_group": "P-62m", "property": "Mössbauer parameters", "of": {"nucleus": "99Ru"}, "method": {"name": "r²SCAN", "program": "dft", "known_error": "In our tests its isomer shifts missed 11 measured ones by 0.06 mm/s on average, of a range of 1.9."}, "notes": ["The parameters are for atoms at rest. Velocities are for the γ ray of 89.4 keV. The coupling is eQVzz, for the excited level's tabulated quadrupole moment Q of +231 mb (Stone, IAEA, INDC(NDS)-0833, 2021).", "The hyperfine field rests on the calculated magnetic order, leaves out its orbital and dipolar parts, which can be as large, and isn't given as a value. In our tests on two oxides, with parallel spins, it was 0.9 and 2.9 times the measured one.", "The isomer shift is against Ru metal, from the density at the nucleus by a straight line that is fitted to the measured shifts of 11 sites. Four of those are complex ions, which we calculated in salts of our own choice. We haven't compared this nucleus's calculated couplings with measured ones.", "Spin–orbit coupling is left out, which can move the gradients at and beside Sn. In our tests it moved some heavy elements' by next to nothing, and Bi's in Bi₂Se₃ by over half.", "The gradients are those of the magnetic state, whose order, uneven filling of the orbitals or slight distortion can give a site a gradient or an asymmetry that the structure's symmetry forbids.", "The remaining notes are on the crystal's structure and ground state.", "r²SCAN puts the magnetic metals Cr, Fe and Co too low in energy beside many of their compounds, so one that has been made can seem unstable, most of all where that element is among its competing phases.", "r²SCAN can give a metal moments that are too large, or that the real one lacks, and can choose the wrong order."], "values": {"sites": {"Ru": {"isomer_shift_mm_per_s": -0.27, "quadrupole_coupling_mm_per_s": 0.56, "Vzz_1e21_V_per_m2": 7.25, "asymmetry": 0, "Vzz_axis": "along c", "contact_hyperfine_field_T": null}}}, "structure": {"cell": {"a": 7.478, "c": 3.363}, "sites": [["Sc", "3f", 0.3932, 0, 0], ["Co", "1a", 0, 0, 0], ["Ru", "2d", "1/3", "2/3", 0.5], ["Sn", "3g", 0.7309, 0, 0.5]], "relaxed_in": "r²SCAN", "starting_structure": "a calculated one from the Alexandria database"}, "ground_state": {"method": "r²SCAN", "program": "dft", "energy_above_hull_meV_per_atom": 70, "magnetic_order": "ferromagnetic"}, "notes_on_the_results": {"notes": ["At Ru the calculation gives a contact hyperfine field of −3.1 T, counted as positive along the crystal's net spin moment.", "By Löwdin's projections, Ru's d orbitals hold 7.61 electrons, and dxy + dx²−y² − (dxz + dyz)/2 − dz² is +0.01, with z along the axis of Vzz. These counts move charge from anions to cations, so they compare only between sites with like neighbours, and to about 0.03 electron. A positive imbalance makes Vzz more positive, but uneven p orbitals, which aren't counted, often outweigh it."]}, "run_times": {"this_property": ["r²SCAN single point with electric field gradients, 2 runs (9 atoms, spin-polarised): 63 s (1,539 k-points) and 90 s (2,904 k-points) on 16 vCPUs (AMD EPYC).", "r²SCAN single point (9 atoms, 720 k-points, spin-polarised): 2.7 min on 4 vCPUs (AMD EPYC).", "Together these used 52 vCPU-minutes."]}}